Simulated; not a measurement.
{"formula": "KBiCuCl6", "space_group": "C2", "property": "relaxed structure and formation energy", "method": {"name": "r²SCAN+rVV10", "program": "dft"}, "notes": ["A learned potential took the relaxation's first steps, and DFT finished it. No distortion of lower symmetry was looked for, except any that an order of spins or orbitals brings, so the crystal may be unstable against one.", "The values with spin–orbit coupling rest on a further run, with no atom moved and the spins started along c. All the others leave it out. In our tests on four compounds of Pb, formation energies lay 0.12 eV per atom below measured enthalpies on average without the coupling, and 0.03 below with it.", "The hull is built from a list of measured and predicted phases of these elements, in the same method. Most of those were relaxed by a learned potential and then loosely by DFT, which in a few left the potential's cell as it was.", "In our tests the cohesive energies of 22 transition metals missed by 0.4 eV per atom on average, and a compound carries its elements' errors in proportion.", "Without spin–orbit coupling, which lowers free atoms of Tl, Pb, Bi and Po, the cohesive energy is too high.", "A label such as Cl1 counts that element's sites, in the structure's order.", "The formation energy is relative to bcc K, rhombohedral Bi, fcc Cu and Cl₂ molecules.", "Our list of phases has no other structure of this formula, so none was compared.", "r²SCAN binds monovalent Cu in halides too weakly against divalent Cu and the metal, by 0.3 to 0.5 eV for each Cu atom in our tests against measurement. So it makes the real CuCl, CuBr and CuI unstable, and halides with less Cu too stable.", "Without a U, the gap in r²SCAN+rVV10 of a compound with moments on an open d shell can be several times too narrow.", "r²SCAN+rVV10 can choose the wrong magnetic order, or give one to a crystal that really has none."], "caution": "Some of these results are doubtful; see the notes after them.", "structure": {"cell": {"a": 6.968, "b": 11.248, "c": 6.612, "beta": 94.6}, "sites": [["K", "2a", 0, 0, 0], ["Bi", "2b", 0, 0.6625, 0.5], ["Cu", "2b", 0, 0.3182, 0.5], ["Cl", "4c", 0.128, 0.4606, 0.7201], ["Cl", "4c", 0.1662, 0.174, 0.6938], ["Cl", "4c", 0.1912, 0.8044, 0.7567]], "relaxed_in": "r²SCAN+rVV10", "before_relaxation": {"source": "a calculated one from the Alexandria database", "space_group": "C2", "cell": {"a": 7.195, "b": 11.381, "c": 6.949, "beta": 95.68}, "sites": [["K", "2a", 0, 0, 0], ["Bi", "2b", 0, 0.663, 0.5], ["Cu", "2b", 0, 0.3178, 0.5], ["Cl", "4c", 0.1208, 0.4591, 0.7143], ["Cl", "4c", 0.1709, 0.1747, 0.6791], ["Cl", "4c", 0.1794, 0.8021, 0.7546]]}}, "values": {"formation_energy_eV_per_atom": -1.307, "energy_above_hull_meV_per_atom": 50, "cohesive_energy_eV_per_atom": 3.03, "band_gap_eV": 1.1, "gap_is_direct": false, "least_direct_gap_eV": 1.15, "density_g_per_cm3": 3.37, "volume_Å3_per_atom": 28.7, "magnetic_order": "ferromagnetic", "kind_of_order_is_decided_in_this_method": false, "net_moment_μB_per_formula_unit": 1.0, "formation_energy_with_spin_orbit_eV_per_atom": -1.259, "band_gap_with_spin_orbit_eV": 1.09, "dimensions_of_bonding": 3, "is_polar": true, "nearest_neighbours_Å": {"Cu–Cl": 2.3, "Bi–Cl": 2.62, "K–Cl": 3.09}, "neighbours": {"K": "6 Cl (4 at 3.09 and 2 at 3.11 Å) [KCl₆ octahedron, angles 80 to 102°]", "Bi": "6 Cl (2 at 2.62, 2 at 2.75 and 2 at 2.80 Å) [BiCl₆ octahedron, angles 72 to 105°]", "Cu": "6 Cl (2 at 2.30, 2 at 2.32 and 2 at 2.85 Å) [CuCl₆ octahedron, uneven bonds, angles 86 to 98°]", "Cl1": "1 Cu at 2.30 Å, 1 Bi at 2.80 Å and 1 K at 3.09 Å", "Cl2": "1 Cu at 2.32 Å, 1 Bi at 2.75 Å (Cu–Cl–Bi 100°) and 1 K at 3.11 Å", "Cl3": "1 Bi at 2.62 Å, 1 Cu at 2.85 Å and 1 K at 3.09 Å"}, "shortest_distances_of_other_pairs_Å": {"Bi–Cu": 3.87}, "lowest_mixture_of_other_formulas": [{"formula": "K2BiCl5", "space_group": "Pnma", "share_of_atoms": 0.444, "formation_energy_eV_per_atom": -1.835, "structure_is_from": "Alexandria"}, {"formula": "CuCl2", "space_group": "C2/m", "share_of_atoms": 0.333, "formation_energy_eV_per_atom": -0.804, "structure_is_from": "the Materials Project"}, {"formula": "BiCl3", "space_group": "Cmc2_1", "share_of_atoms": 0.222, "formation_energy_eV_per_atom": -1.23, "structure_is_from": "our own calculations"}], "energy_above_that_mixture_meV_per_atom": 50}, "notes_on_the_results": {"notes": ["Another state ties with parallel spins, which are shown by convention.", "The lowest orders that were compared lie within 1 meV per magnetic atom of each other, so in this method the crystal would order only below about 10 K, if at all, unless other pairs of spins couple more strongly.", "Through its 6 Cl, Bi shares edges with 3 Cu. Through its 6 Cl, Cu shares edges with 3 Bi. That count leaves out K.", "The magnetic order is undecided, since the lowest states are too close to rank with confidence.", "The gap depends on the order: in r²SCAN+rVV10 and on the same k-points, another state, with opposed spins and no net moment, has a gap that is 0.07 eV wider.", "The band gap is indirect, from the zone-boundary point k = (0, 0, 0.5) to the zone-boundary point k = (0, 1, 0.5). Both edges of the gap belong to the minority spin. The least direct gap within one spin lies at the zone-boundary point k = (0, 1, 0.5). Here k is in the reciprocal axes of the conventional cell."], "on_the_method": {"known_error": "On compounds with a large volume per atom in our tests, it missed measured formation enthalpies by 0.06 eV per atom and volumes by 1.7% on average. Its competing phases and elements may have used any of our builds. Put on one zero, their energies agreed within 0.13 meV per atom in nine of ten, but about one magnetic run in fifty ended in another state."}}, "run_times": {"relaxation_and_ground_state": ["The learned potential PET-MAD, first guess at the structure, which DFT may not use (9 atoms): 13 s on 4 vCPUs (Intel Xeon).", "r²SCAN+rVV10 single point, 6 runs (9 atoms): from 4 s (36 k-points, light settings) to 54 s (40 k-points, spin-polarised, light settings) on 4 vCPUs, summing to 3.5 min.", "r²SCAN+rVV10 single point, 8 runs (spin-polarised): from 5 s (18 atoms, 20 k-points, light settings) to 38 s (18 atoms, 80 k-points) on 16 vCPUs, summing to 2.5 min.", "r²SCAN+rVV10 relaxation (9 atoms, 36 k-points, spin-polarised, 7 steps): 25 s on 16 vCPUs (Intel Xeon).", "r²SCAN+rVV10 single point with band energies, 3 runs (9 atoms, 160 k-points, spin-polarised): from 28 s (bands at 31 k-points) to 49 s (bands at 103 k-points) on 16 vCPUs (Intel Xeon), summing to 1.8 min.", "r²SCAN+rVV10 single point with band energies (9 atoms, 3×3×3 k-mesh, bands at 15 k-points, spin-polarised): 72 s on 4 vCPUs (Intel Xeon).", "r²SCAN+rVV10+SOC single point with band energies (9 atoms, 3×3×3 k-mesh, bands at 15 k-points): 13 s on 16 vCPUs (Intel Xeon).", "Together these used 1.7 vCPU-hours."]}}